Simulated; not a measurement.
{"reaction": "Zr(tBu)(NMe2)3 → Zr(NMe2)3 + tBu", "what": "Loss of tBu from (tert-butyl)tris(dimethylamido)zirconium as a radical, in the gas", "ligands": {"tBu": "tert-butyl", "NMe2": "dimethylamido"}, "about": "Each species is calculated as one uncharged molecule in vacuum, in its lowest form found, whatever its form in a real solid, liquid or vapour. Molecules are chosen to fill series, and some have never been made.", "series": ["Loss of tBu from M(tBu)(NMe2)3 as a radical, in the gas", "Loss of X from Zr(NMe2)3X as a radical, in the gas", "Loss of tBu from Zr(tBu)Z3 as a radical, in the gas"], "method": {"program": "The DFT code, in Gaussian basis sets, with all electrons and scalar relativity (X2C).", "structures": "Shapes, conformers and spins were searched with the learned potential OrbMol-v2. The lowest few of each spin were then relaxed in PBE0-D3(BJ), which also gave the harmonic vibrations. That used x2c-TZVPPall on C and H, and the energies' basis on other atoms.", "energies": "Single points on those structures, each with a search for lower electronic states, in x2c-TZVPPall (quadruple zeta from K on) with added diffuse functions, and with no counterpoise correction. Open shells are unrestricted, and so is a singlet where that lowers it. Each species has the spin that is lowest in ωB97M-V, which is the main method. ωB97M(2) is a double hybrid. Its second-order term can fail badly for a partly filled d shell, above all in the first row.", "CCSD(T)": "On restricted Hartree–Fock orbitals, in x2c-TZVPPall, plus MP2's change on going to x2c-QZVPPall with added diffuse functions. Hf to Hg instead have cc-pwCVTZ-PP and cc-pwCVQZ-PP, with core potentials. The valence is correlated, with any shells just under it, and the rest is frozen. It isn't extrapolated to a complete basis.", "thermal_terms": "An ideal gas at 1 bar, of rigid rotors with PBE0-D3(BJ)'s unscaled harmonic vibrations. The entropy of modes under about 100 cm⁻¹ is damped by Grimme's formula. Only one conformer counts, so entropies and free energies of floppy molecules are rough. All the methods share these terms, and the spin–orbit shift.", "charges_and_bond_orders": "Intrinsic charges and spin populations come from the DFT code's own form of intrinsic atomic orbitals, and bond orders are Wiberg–Mayer indices in similar orbitals.", "spin_orbit_coupling": "Its shift is that of self-consistent two-component PBE0, in a triple-zeta basis with spin–orbit core potentials on heavy atoms. A light degenerate radical has its first-order lowering instead, and a free F, Cl or Br atom has its hydride's shift plus that lowering (an atom's from the DFT code's built-in PBE atom)."}, "check_against_measurements": "This reaction counts as unchecked, as the check had too few cases like it. On 30 measured transition metals' bond enthalpies (nearly all to F, Cl or methyl, and none of them to Zr or Hf), ωB97M-V is off by a mean of 18 kJ/mol (4.8%), and passes the marks that were set beforehand.", "check_of_the_search": "Of 139 random reactions that were searched again, with 2.5 times the effort and other random starts, 0 of 263 species and 2 of 32 saddles came out over 4 kJ/mol lower. The largest fall in a barrier was 41 kJ/mol (13%). The reaction enthalpies moved by a mean of 0.1 kJ/mol (0.04%). That leaves out 1 whose repeat hadn't ended.", "products_less_reactants": {"enthalpy_at_298_K_kJ_per_mol": {"ωB97M-V": 262.8, "PBE0-D3(BJ)": 242.1, "r²SCAN-D4": 227.7, "ωB97M(2)": 263.9, "CCSD(T)": 265.3}, "agreement": "The 5 values agree on its sign. They span 38 kJ/mol, or 14% of ωB97M-V's.", "its_parts_kJ_per_mol": {"ωB97M-V electronic energy": 270.1, "spin–orbit shift": 0.0, "PBE0-D3(BJ) zero-point energy": -9.3, "heating to 298 K": 2.0}, "PBE0-D3(BJ)_entropy_at_298_K_J_per_mol_K": 203, "ωB97M-V_Gibbs_energy_at_1_bar_kJ_per_mol": {"298 K": 202, "500 K": 161, "700 K": 120}, "D3(BJ)_dispersion's_part_of_PBE0's_value_kJ_per_mol": 31.6}, "the_broken_bond_in_PBE0-D3(BJ)": {"ligand": "tBu", "distances_Å": {"Zr–C": 2.288}, "bond_order": 0.7, "relaxed_force_constant_N_per_m": 152, "ligand's_intrinsic_charge_e": -0.42, "ligand's_Bader_charge_e": -0.57, "electronic_energy_to_part_the_unrelaxed_fragments_kJ_per_mol": 300, "their_relaxation_afterwards_kJ_per_mol": {"the rest": -10, "the ligand": -41}}, "ceilings_on_the_rate": {"method": "A rough ceiling, as no path was searched: the equilibrium constant, times the rate at which the two products would rejoin if every collision of hard spheres 5 Å across did so, and at most kT/h. A barrier to rejoining, a change of spin or the need to line up makes the real rate lower, perhaps by powers of ten. It's the forward rate alone, in the high-pressure limit, so a small molecule at a reactor's pressure can be far slower, and a surface far faster. The rates aren't checked against measurements, and an error of 10 kJ/mol changes one 8-fold at 300 °C. The methods share their entropies, whose error can be tenfold too, and isn't in the spread.", "200 °C": {"log10_of_the_rate_per_s": {"ωB97M-V": -8.6, "PBE0-D3(BJ)": -6.3, "r²SCAN-D4": -4.7, "ωB97M(2)": -8.7, "CCSD(T)": -8.9}, "spread_across_methods_in_powers_of_ten": 4.1, "in_ωB97M-V": {"set_by": "the products' parting", "ΔH_kJ_per_mol": 261, "log10_of_the_prefactor_of_exp(−ΔH/RT)_per_s": 20.2}}, "300 °C": {"log10_of_the_rate_per_s": {"ωB97M-V": -3.6, "PBE0-D3(BJ)": -1.7, "r²SCAN-D4": -0.4, "ωB97M(2)": -3.7, "CCSD(T)": -3.8}, "spread_across_methods_in_powers_of_ten": 3.4, "in_ωB97M-V": {"set_by": "the products' parting", "ΔH_kJ_per_mol": 259, "log10_of_the_prefactor_of_exp(−ΔH/RT)_per_s": 20.1}}, "400 °C": {"log10_of_the_rate_per_s": {"ωB97M-V": 0.0, "PBE0-D3(BJ)": 1.6, "r²SCAN-D4": 2.7, "ωB97M(2)": -0.1, "CCSD(T)": -0.2}, "spread_across_methods_in_powers_of_ten": 2.9, "in_ωB97M-V": {"set_by": "the products' parting", "ΔH_kJ_per_mol": 258, "log10_of_the_prefactor_of_exp(−ΔH/RT)_per_s": 20.0}}}, "species": [{"species": "Zr(tBu)(NMe2)3", "name": "(tert-butyl)tris(dimethylamido)zirconium", "formula": "C10H27N3Zr", "spin": "singlet", "starts_relaxed": {"by the learned potential": 40, "by DFT, until clearly higher": 2}, "in_PBE0-D3(BJ)": {"bonds_to_the_centre": [{"ligand": "tBu", "count": 1, "distances_Å": {"Zr–C": 2.288}, "bond_order": 0.7, "relaxed_force_constant_N_per_m": 152, "ligand's_intrinsic_charge_e": -0.42}, {"ligand": "NMe2", "count": 3, "distances_Å": {"Zr–N": 2.04}, "bond_order": 1.0, "relaxed_force_constant_N_per_m": 280, "ligand's_intrinsic_charge_e": -0.31}], "angles_degrees": {"C–Zr–N": [105], "N–Zr–N": [114]}, "centre's_charge_e": {"intrinsic": 1.34, "Bader": 2.3}, "dipole_moment_D": 1.86, "highest_filled_level_eV": -5.52, "orbital_gap_eV": 5.19, "zero_point_energy_kJ_per_mol": 954.7, "entropy_at_298_K_J_per_mol_K": 636, "strongest_harmonic_infrared_bands_[cm⁻¹,km/mol]": [[981, 355], [1290, 153], [2962, 548], [2970, 460], [3005, 263]], "atoms_Å": "Zr 0.000 0.000 0.000; C -2.506 0.312 -1.881; C -1.199 1.056 -1.637; C -1.510 2.485 -1.209; C -0.392 1.087 -2.929; H -2.339 -0.702 -2.256; H -3.116 0.238 -0.974; H -3.119 0.830 -2.636; H -2.147 2.520 -0.320; H -0.603 3.060 -0.994; H -2.050 3.025 -2.003; H 0.528 1.669 -2.828; H -0.118 0.083 -3.270; H -0.971 1.553 -3.743; C 1.479 -2.557 -1.164; N 0.290 -1.896 -0.697; C -0.874 -2.742 -0.783; H 1.394 -2.851 -2.221; H 2.350 -1.907 -1.066; H 1.686 -3.471 -0.590; H -1.772 -2.217 -0.438; H -0.770 -3.648 -0.168; H -1.072 -3.064 -1.815; C 2.643 1.014 -0.939; N 1.724 1.077 0.171; C 2.194 1.946 1.217; H 2.263 0.361 -1.733; H 3.625 0.621 -0.637; H 2.808 2.002 -1.392; H 1.494 1.961 2.055; H 3.167 1.618 1.609; H 2.319 2.980 0.865; C -1.381 1.387 2.251; N -1.182 0.086 1.661; C -1.907 -0.943 2.357; H -0.836 2.160 1.698; H -2.440 1.682 2.247; H -1.031 1.424 3.293; H -1.723 -1.921 1.909; H -1.607 -1.005 3.413; H -2.992 -0.763 2.339"}}, {"species": "Zr(NMe2)3", "name": "tris(dimethylamido)zirconium", "formula": "C6H18N3Zr", "spin": "doublet", "⟨S²⟩_in_ωB97M-V": 0.752, "starts_relaxed": {"by the learned potential": 32, "by DFT, until clearly higher": 1}, "in_PBE0-D3(BJ)": {"bonds_to_the_centre": [{"ligand": "NMe2", "count": 3, "distances_Å": {"Zr–N": 2.038}, "bond_order": 1.01, "relaxed_force_constant_N_per_m": 280, "ligand's_intrinsic_charge_e": -0.32}], "angles_degrees": {"N–Zr–N": [120]}, "centre's_charge_e": {"intrinsic": 0.97, "Bader": 1.82}, "centre's_intrinsic_spin_population": 1.06, "dipole_moment_D": 0.15, "highest_filled_level_eV": -3.89, "orbital_gap_eV": 3.01, "zero_point_energy_kJ_per_mol": 639.4, "entropy_at_298_K_J_per_mol_K": 526, "strongest_harmonic_infrared_bands_[cm⁻¹,km/mol]": [[549, 135], [982, 383], [1288, 153], [2968, 727], [3006, 228]], "atoms_Å": "Zr 0.000 0.000 0.000; C 1.768 2.464 -0.883; N 0.737 1.900 -0.054; C 0.171 2.877 0.843; H 2.158 1.722 -1.584; H 1.389 3.305 -1.481; H 2.613 2.841 -0.289; H 0.935 3.313 1.503; H -0.584 2.424 1.495; H -0.311 3.705 0.303; C -2.217 -1.719 1.071; N -1.838 -0.353 0.808; C -2.877 0.574 1.168; H -1.401 -2.409 0.830; H -3.095 -2.025 0.484; H -2.457 -1.877 2.132; H -3.108 0.536 2.243; H -2.591 1.600 0.924; H -3.810 0.362 0.627; C 2.380 -1.300 -1.291; N 0.989 -1.499 -0.965; C 0.509 -2.780 -1.409; H 2.557 -1.315 -2.376; H 3.017 -2.074 -0.840; H 2.740 -0.338 -0.911; H -0.555 -2.899 -1.192; H 0.632 -2.901 -2.495; H 1.046 -3.610 -0.926"}}, {"species": "tBu", "name": "tert-butyl radical", "formula": "C4H9", "smiles": "C[C](C)C", "spin": "doublet", "⟨S²⟩_in_ωB97M-V": 0.754}], "run_times": ["search over shapes, conformers and spins, with the learned potential OrbMol-v2, 3 runs (13 to 41 atoms): 9 to 566 s each on 4 vCPUs (AMD EPYC).", "PBE0-D3(BJ) relaxations and vibrations, in the DFT code, 2 runs (28 to 41 atoms): 262 to 671 s each on 16 vCPUs (AMD EPYC).", "single points in four functionals, with PBE0's charges and bond orders, in the DFT code, 2 runs (28 to 41 atoms): 202 to 375 s each on 16 vCPUs (AMD EPYC).", "PBE0-D3(BJ) relaxations and vibrations, in the DFT code (13 atoms): 42 s on 4 vCPUs (AMD EPYC).", "single points in four functionals, with PBE0's charges and bond orders, in the DFT code (13 atoms): 39 s on 4 vCPUs (AMD EPYC).", "PBE0 single points without and with spin–orbit coupling, in the DFT code (41 atoms): 48 s on 16 vCPUs (AMD EPYC).", "CCSD(T) in a triple-zeta basis, and MP2 in a quadruple-zeta one, in the DFT code, 2 runs (28 to 41 atoms): 113 to 138 s each on one H200.", "PBE0 single points without and with spin–orbit coupling, in the DFT code (28 atoms): 133 s on 8 vCPUs (AMD EPYC).", "PBE0 single points without and with spin–orbit coupling, in the DFT code (13 atoms): 26 s on 4 vCPUs (AMD EPYC).", "CCSD(T) in a triple-zeta basis, and MP2 in a quadruple-zeta one, in the DFT code (13 atoms): 83 s on 8 vCPUs (AMD EPYC).", "PBE0-D3(BJ) single points of the two unrelaxed fragments, in the DFT code (28 atoms): 32 s on 16 vCPUs (AMD EPYC)."]}